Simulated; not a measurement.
{"formula": "Y2Ni3AgSn4", "space_group": "P-4m2", "property": "optical response and colour of a metal", "method": {"name": "r²SCAN", "program": "dft", "known_error": "In our tests on 21 metals, its reflectance near 633 nm missed the measured one by 4 percentage points in the median, but by 19 to 28 in copper, TiN and AuAl₂, and in an earlier test by 38 in VN."}, "notes": ["The spectrum is that of independent particles, without local fields or spin–orbit coupling. The free electrons' damping isn't calculated, but taken as 0.1 eV. The transitions between bands are smeared by 0.1 eV, and their lifetimes, which would smooth peaks and dips, are left out.", "A reflectance is a flat surface's at normal incidence, and the colour is that of its mirror reflection in daylight. They and ε are means over polarisations. The film is free-standing and has that mean ε, and the sunlight is AM1.5G. The sphere is far smaller than the wavelength, and a value for a range is a mean over photon energy.", "The lowest plasmon is taken as the first energy at which ε₁ rises through zero with an ε₂ under 2, or under 5 if that zero is sharp. The strongest peak of energy loss can lie far higher. Over 8 eV ε₁ often grazes zero, so the plasmon can be many eV wide, and another zero could have counted. Its energy hasn't been tested against measurement."], "structure": {"cell": {"a": 4.37, "c": 10.466}, "sites": [["Y", "2g", 0, 0.5, 0.2508], ["Ni", "1a", 0, 0, 0], ["Ni", "2g", 0, 0.5, 0.6229], ["Ag", "1b", 0.5, 0.5, 0], ["Sn", "1c", 0.5, 0.5, 0.5], ["Sn", "1d", 0, 0, 0.5], ["Sn", "2g", 0, 0.5, 0.8566]], "relaxed_in": "r²SCAN", "starting_structure": "a guess, made by putting other elements into a known structure and scaling its cell"}, "values": {"unscreened_plasma_energy_of_free_electrons_eV": 4.8, "least_unscreened_plasma_energy_over_polarisations_eV": 4.39, "polarisation_of_plasmon_and_onset": "across c", "lowest_plasmon_eV": 14.24, "interband_onset_eV": null, "reflectance_percent": {"450 nm": 44, "550 nm": 46, "633 nm": 45, "650 nm": 46}, "permittivity_at_633_nm": {"ε1": 0.89, "ε2": 13}, "interband_ε2": {"0.5 eV": 41, "0.75 eV": 35, "1 eV": 24, "1.25 eV": 17, "1.5 eV": 16, "2 eV": 12, "3 eV": 12, "5 eV": 8.6}, "colour_CIELAB": {"L*": 73, "a*": -2, "b*": 1, "C*": 2}, "sunlight_absorbed_by_an_opaque_piece_percent": 44, "daylight_through_a_10_nm_film_percent": 32, "width_of_hyperbolic_range_eV": 0.0, "absorption_of_a_small_sphere_in_water_um2_per_um3": {"400 to 700 nm": 18, "700 to 1350 nm": 7.7}, "mean_interband_ε2_from_800_to_2500_nm": 26}, "ground_state": {"method": "r²SCAN", "program": "dft", "energy_above_hull_meV_per_atom": 58, "magnetic_order": "none"}, "notes_on_the_results": {"notes": ["The free electrons' plasma energy is 4.80 eV (5.0 across c and 4.4 along c). The plasmon is given for light polarised across c, where the crystal conducts best. That polarisation's ε₁ first rises through zero at 1.52 eV, but with an ε₂ of 18 that is too damped to count as a plasmon. The lowest zero that is sharp, or has little loss, is the plasmon at 14.24 eV.", "For light polarised across c, the ε₂ of the transitions between bands is already over 1 at 0.3 eV, the lowest energy that is looked at, so no onset is given. A clear window, in which it stays under 1 just above the plasmon, is looked for only where the plasmon lies under 5 eV.", "At 633 nm, depending on the polarisation, it reflects 47% across c and 41% along c, a contrast of 6 points.", "The absorption of a small sphere of it in water has no strong, clear peak between 0.5 and 5 eV, but rises to 61 μm² per μm³ by 5 eV. The sphere's plasmon needs ε₁ near −3.5 and a small ε₂.", "From 3.56 eV to 4.07 eV, ε₁ is negative for one polarisation and positive for another, and that is the widest of several such stretches. But to count as hyperbolic it has to be larger in size than ε₂ in both, and no such range is 0.05 eV wide. Within that stretch it comes nearest at 3.84 eV, where ε is 2.0 + 12i across c and −1.8 + 11i along c."]}, "run_times": {"this_property": ["r²SCAN single point with independent-particle optics (10 atoms, 294 k-points, 147-point k-mesh for the optics, 161 bands, k·p interpolation between the k-points): 1.7 min on 4 vCPUs (AMD EPYC)."]}}